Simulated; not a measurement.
{"formula": "Rb2TiMoN4", "space_group": "I-4", "property": "effective masses", "method": {"name": "r²SCAN without spin–orbit coupling or phonons, as the bare bands' conductivity masses, averaged over each edge's carriers at 300 K", "program": "The DFT code and BoltzTraP2 26.3.1", "known_error": "In our tests against HSE06 with spin–orbit coupling, r²SCAN's mean masses were 8% off for the electrons of 12 semiconductors and 13% off for the holes of nine, which were mostly too light."}, "notes": ["A carrier's mass is the harmonic mean over directions.", "The distance to the next band is the least at one k-point, among the states within 0.1 eV of the edge.", "Coordinates of k are in the reciprocal axes of the conventional cell.", "The remaining notes are on the crystal's structure and ground state.", "The gap in r²SCAN is typically 20 to 30% too narrow, by our tests."], "values": {"electron_mass_mₑ": 0.62, "electron_masses_by_direction_mₑ": {"in the ab plane": 0.56, "along c": 0.79}, "electron_density_of_states_mass_mₑ": 0.94, "effective_density_of_conduction_states_at_300_K_per_cm3": 2.3e+19, "conduction_bottom_at": "near k = (0, 0, 0.31)", "distance_to_the_next_conduction_band_eV": 0.44, "hole_mass_mₑ": 0.88, "hole_masses_by_direction_mₑ": {"in the ab plane": 0.77, "along c": 1.2}, "hole_density_of_states_mass_mₑ": 1.6, "effective_density_of_valence_states_at_300_K_per_cm3": 4.9e+19, "valence_top_at": "Γ", "distance_to_the_next_valence_band_eV": 0.0}, "structure": {"cell": {"a": 5.913, "c": 8.458}, "sites": [["Rb", "2a", 0, 0, 0], ["Rb", "2c", 0, 0.5, 0.25], ["Ti", "2b", 0, 0, 0.5], ["Mo", "2d", 0, 0.5, 0.75], ["N", "8g", 0.0787, 0.2545, 0.6261]], "relaxed_in": "r²SCAN", "starting_structure": "a calculated one from the Open Quantum Materials Database"}, "ground_state": {"method": "r²SCAN", "program": "dft", "energy_above_hull_meV_per_atom": 0, "magnetic_order": "none"}, "notes_on_the_results": {"notes": ["Two bands meet at the valence top, to within 5 meV."]}, "run_times": {"this_property": ["r²SCAN single point with band energies, 3 runs (8 atoms, 4×4×4 k-mesh): from 5 s (bands at 1 k-point) to 8 s (bands at 110 k-points) on 4 vCPUs (AMD EPYC), summing to 19 s.", "r²SCAN single point with band energies, 4 runs (8 atoms, 4×4×4 k-mesh): from 9 s (bands at 219 k-points) to 15 s (bands at 320 k-points) on 16 vCPUs (Intel Xeon), summing to 44 s.", "BoltzTraP2, band interpolation and Boltzmann transport (8 atoms, 5 bands, 617 irreducible k-points): 23 s on 4 vCPUs (AMD EPYC).", "Together these used 15 vCPU-minutes."]}}